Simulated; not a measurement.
{"material": "R-3m Sb(0001) on Fd-3m YNi₂(111)", "family": "joints between two conductors", "design": {"substrate": "YNi2", "film": "Sb", "fit": 1}, "method": "One abrupt interface between two stoichiometric slabs in vacuum, at 0 K, with the film strained to the substrate. Indices are on the axes of each space group's standard setting. Each crystal was relaxed beforehand in r²SCAN+rVV10 in VASP. The learned potential PET-MAD ranked its faces and endings, and with D3 chose the arrangement, and but for magnetic metals and some other magnets set the film's thinning and inner displacements and each slab's far face, which DFT holds as they are. r²SCAN+rVV10 in our DFT code (PAW, 480 eV, dipole correction) relaxed up to 6 Å on each side of the interface, and the same atoms of each slab alone, for up to three pairs of endings. The values are those of the pair with the highest work of separation less the cost of its two cuts, which is the potential's less what the bare slabs gain in DFT.", "check_against_measurements": {"summary": "The works were compared with published values for 30 pairs. The 6 pairs of solid elements, whose values rest on estimated surface energies, were 0.27 J/m² off (root mean square), but the 24 of a metal on a carbide, nitride or boride, mostly measured as liquid drops and then raised by 28% (the median by which the solid metals' calculated surface energies exceed their liquids' measured surface tensions), were 1.3 J/m² too high on average, and their differences hardly beat predicting none (1.15 against 1.26 J/m²). The work functions of 41 faces, nearly all of elements, were 0.31 eV off, and 0.11 eV too low on average. Works between other compounds, and the distance, are unchecked. About a fifth of the library was added after this comparison: most of its magnets, ordered alloys and semimetals, every crystal of over 24 atoms, and those with Pr, Nd or a noble gas.", "properties": {"work of separation": {"bar": "missed, with an error in a change of 1.18 J/m², against a bar of 0.45 and 1.44 for predicting no change", "least_change_taken_as_resolved": "1.45 J/m²"}, "contact potential": {"bar": "missed, with an error in a change of 0.41 eV, against a bar of 0.30 and 0.82 for predicting no change", "least_change_taken_as_resolved": "0.45 eV"}}}, "warnings": ["Nothing tests how far the two crystals would react in time, or whether this interface could be grown. Other faces, endings or oxygen contents can give very different values."], "caution": "Some of these results are doubtful; see the notes after them.", "substrate": {"formula": "YNi2", "space_group": "Fd-3m", "lattice_lengths_A": [7.101, 7.101, 7.101], "face": "(111)", "cells_in_the_ending": 1, "outer_planes_before_relaxing": "Ni, Y at 0.5 Å, Ni₃ at 2.0 Å", "on_the_relaxed_bare_face": "each element's outermost atom lies at a depth of 0.0 Å for Ni and 0.1 Å for Y", "bare_work_function_eV": 3.71}, "film": {"formula": "Sb", "space_group": "R-3m", "lattice_lengths_A": [4.33, 4.33, 11.337], "face": "(0001)", "cells_in_the_ending": 1, "outer_planes_before_relaxing": "Sb, Sb at 1.5 Å", "note": "The lattice lengths are the unstrained crystal's, and the bare levels the strained film's.", "bare_work_function_eV": 4.3}, "fit": "4 cells of Sb(0001) on 3 of YNi₂(111), with [11-20] along [1-21], in 65.5 Å² and 86 atoms; the film is strained by +0.4% and +0.4% in the plane and −0.6% along its normal", "values": {"work_of_separation_J_per_m2": 2.67, "shortest_distance_across_A": 2.52, "contact_potential_eV": 0.59}, "standard_errors": {}, "definitions": {"work_of_separation_J_per_m2": "The energy to part the interface into two relaxed slabs, with the film still strained.", "shortest_distance_across_A": "The shortest distance between an atom of the substrate and one of the film.", "contact_potential_eV": "The film's work function less the substrate's, on the bare faces that join."}, "search": ["the learned potential PET-MAD, with D3's dispersion, relaxed 30 placings of 3 pairs of endings, and has a work of separation of 2.88 J/m² for this one", "YNi₂ ends, before relaxing and in one cell of its face, in Ni, Y at 0.5 Å, Ni₃ at 2.0 Å", "Sb ends, before relaxing and in one cell of its face, in Sb, Sb at 1.5 Å"], "other_endings": ["in the same DFT with YNi₂ ending in Y, Ni₃ at 1.5 Å, which ranks 0.52 J/m² behind: contact potential +1.60 eV and work of separation 2.12 J/m², with a bare work function of 2.70 eV for YNi₂ and Sb–Ni nearest across (its joined cell's furthest atom, of Sb, moved 2.30 Å; less sure, for a rearranged joined cell)", "in the same DFT with YNi₂ ending in Y, Ni at 0.5 Å, Y at 1.0 Å, Ni₃ at 2.6 Å, which ranks 0.60 J/m² behind: contact potential +1.03 eV and work of separation 2.08 J/m², with a bare work function of 3.27 eV for YNi₂ and Sb–Ni nearest across (its joined cell's furthest atom, of Sb, moved 1.57 Å; less sure, for a rearranged joined cell and the start of a reaction or of mixing)"], "bonding": "shortest distance across 2.52 Å (Sb–Ni, the film's atom first); contacts within 1.17 times their covalent radii and 0.7 Å of both atoms' shortest: Sb–Ni 27.5 per nm² at 2.52–2.87 Å, Sb–Y 13.7 per nm² at 3.11–3.17 Å", "structure": {"cell_A": [[0.0, 8.697, 0.0], [-7.532, -4.348, 0.0], [0.0, 0.0, 40.32]], "symbols": "Y Ni Ni Ni Y Ni Y Ni Ni Ni Y Ni Y Ni Ni Ni Y Ni Y Ni Ni Ni Y Ni Y Ni Ni Ni Y Ni Y Ni Ni Ni Y Ni Y Ni Ni Ni Y Ni Y Ni Ni Ni Y Ni Y Ni Ni Ni Y Ni Sb Sb Sb Sb Sb Sb Sb Sb Sb Sb Sb Sb Sb Sb Sb Sb Sb Sb Sb Sb Sb Sb Sb Sb Sb Sb Sb Sb Sb Sb Sb Sb", "substrate_atoms": 54, "positions_from_the_learned_potential_A": [[-5.01, 2.9, 7.31], [-1.26, 0.72, 8.83], [-3.77, 0.72, 8.83], [-2.51, 2.9, 8.83], [-5.02, 2.9, 10.35], [-2.51, 1.45, 10.85], [-5.02, -0.0, 11.36], [-3.77, 2.17, 12.88], [-6.28, 2.17, 12.88], [-2.51, 0.0, 12.88], [-5.01, -0.01, 14.41], [-5.02, 2.9, 14.9], [-2.51, 1.49, 15.51], [-6.29, 3.65, 16.92], [-3.74, 3.64, 16.91], [-5.03, 1.43, 16.91], [-2.43, 0.94, 18.74], [-7.12, 4.54, 19.09], [-7.52, -1.45, 7.31], [-3.77, 5.07, 8.83], [-6.28, 5.07, 8.83], [-5.02, -1.45, 8.83], [-7.53, -1.45, 10.35], [-5.02, 5.8, 10.85], [-0.0, 8.69, 11.36], [-6.28, -2.17, 12.88], [-1.26, 2.17, 12.88], [-5.02, 4.35, 12.88], [-0.02, 0.0, 14.41], [-7.53, -1.44, 14.92], [-5.04, 5.78, 15.51], [-1.28, 3.62, 16.95], [-6.27, -0.7, 16.95], [-7.51, -2.92, 16.94], [-4.61, -2.57, 18.74], [-2.54, 3.91, 19.08], [-2.5, 7.25, 7.31], [-6.28, 0.72, 8.83], [-1.26, 5.07, 8.83], [-7.53, 2.9, 8.83], [-2.51, 7.25, 10.35], [-7.53, 1.45, 10.85], [-2.51, 4.35, 11.36], [-1.26, 6.52, 12.88], [-3.77, 6.52, 12.88], [-7.53, -0.0, 12.88], [-2.51, 4.35, 14.4], [-2.51, -1.45, 14.92], [-7.51, 1.43, 15.5], [-3.78, -0.71, 16.89], [-1.23, 7.97, 16.89], [-2.52, 5.78, 16.9], [-0.45, 6.01, 18.72], [-5.35, 0.25, 19.09], [-6.24, 5.04, 33.01], [-3.73, 5.04, 31.52], [-4.98, -1.49, 29.21], [-2.47, 7.21, 27.73], [-3.73, 5.03, 25.49], [-5.0, -1.51, 24.01], [-5.89, 5.2, 21.52], [-3.95, -0.19, 21.17], [-6.24, 0.69, 33.01], [-3.73, 0.69, 31.52], [-4.98, 2.86, 29.21], [-2.47, 2.86, 27.73], [-3.73, 0.68, 25.49], [-4.99, 2.87, 23.8], [-6.65, 0.85, 21.5], [-5.01, 2.9, 19.03], [-2.47, 7.21, 33.01], [-7.49, 2.86, 31.52], [-1.21, 0.68, 29.21], [-6.24, 5.03, 27.73], [-7.49, 2.86, 25.49], [-1.24, 0.7, 24.02], [-2.39, 2.51, 21.49], [-0.77, 7.88, 21.13], [-2.47, 2.86, 33.01], [-7.49, -1.49, 31.52], [-1.21, 5.03, 29.21], [-6.24, 0.68, 27.73], [-7.49, -1.49, 25.49], [-1.2, 5.04, 24.02], [-2.8, 5.41, 21.13], [-7.53, -1.44, 19.15]], "relaxed_positions_A": [[-5.01, 2.9, 7.31], [-1.26, 0.72, 8.83], [-3.77, 0.72, 8.83], [-2.51, 2.9, 8.83], [-5.02, 2.9, 10.35], [-2.51, 1.45, 10.85], [-5.02, -0.0, 11.36], [-3.77, 2.17, 12.88], [-6.28, 2.17, 12.88], [-2.51, 0.0, 12.88], [-5.0, -0.02, 14.39], [-5.02, 2.9, 14.9], [-2.51, 1.5, 15.55], [-6.31, 3.63, 16.91], [-3.72, 3.65, 16.9], [-5.01, 1.4, 16.91], [-2.4, 0.86, 18.82], [-7.0, 4.61, 19.16], [-7.52, -1.45, 7.31], [-3.77, 5.07, 8.83], [-6.28, 5.07, 8.83], [-5.02, -1.45, 8.83], [-7.53, -1.45, 10.35], [-5.02, 5.8, 10.85], [-0.0, 8.69, 11.36], [-6.28, -2.17, 12.88], [-1.26, 2.17, 12.88], [-5.02, 4.35, 12.88], [-0.01, -0.01, 14.39], [-7.53, -1.45, 14.92], [-5.06, 5.77, 15.56], [-1.28, 3.64, 16.93], [-6.23, -0.7, 16.93], [-7.52, -2.96, 16.94], [-4.53, -2.51, 18.84], [-2.54, 3.83, 19.13], [-2.5, 7.25, 7.31], [-6.28, 0.72, 8.83], [-1.26, 5.07, 8.83], [-7.53, 2.9, 8.83], [-2.51, 7.25, 10.35], [-7.53, 1.45, 10.85], [-2.51, 4.35, 11.36], [-1.26, 6.52, 12.88], [-3.77, 6.52, 12.88], [-7.53, 0.0, 12.88], [-2.5, 4.37, 14.39], [-2.51, -1.45, 14.93], [-7.48, 1.42, 15.55], [-3.75, -0.71, 16.91], [-1.24, 7.95, 16.9], [-2.51, 5.79, 16.91], [-0.53, 6.01, 18.82], [-5.47, 0.32, 19.15], [-6.27, 5.1, 33.38], [-3.76, 5.1, 31.89], [-5.01, -1.42, 29.58], [-2.5, 7.27, 28.1], [-3.76, 5.1, 25.85], [-5.01, -1.45, 24.33], [-5.92, 5.48, 21.58], [-4.04, -0.03, 21.31], [-6.27, 0.75, 33.38], [-3.76, 0.76, 31.89], [-5.01, 2.93, 29.58], [-2.5, 2.92, 28.1], [-3.76, 0.75, 25.85], [-5.02, 2.91, 24.29], [-6.8, 0.83, 21.58], [-5.0, 2.9, 18.95], [-2.5, 7.28, 33.38], [-7.52, 2.93, 31.89], [-1.24, 0.75, 29.58], [-6.27, 5.1, 28.1], [-7.52, 2.92, 25.85], [-1.28, 0.75, 24.34], [-2.3, 2.37, 21.59], [-0.55, 7.89, 21.3], [-2.5, 2.93, 33.38], [-7.52, -1.42, 31.89], [-1.24, 5.1, 29.58], [-6.27, 0.75, 28.1], [-7.52, -1.42, 25.85], [-1.23, 5.1, 24.34], [-2.95, 5.18, 21.31], [-7.52, -1.45, 19.0]], "largest_force_eV_per_A": 0.024}, "notes_on_the_results": {"warnings": ["Sb has few states at its Fermi level, which its faces, strain or doping can therefore move, and it's calculated without spin–orbit coupling.", "The joined cell has rearranged, moving an atom of Sb in Sb by 3.8 Å, and another search could end elsewhere.", "The crystals have begun to react or mix, and the values include that. These atoms have lost at least half of their shortest bonds to their own crystal, and are bonded to the other: 1 Sb of Sb (from Sb to Ni).", "In the joined cell, through much of the slab of Sb, some distances between neighbours have changed by about 0.9 Å beyond any strain, so it may no longer have the structure that is named."]}, "run_times": ["structure search with the learned potential PET-MAD and D3 (86 atoms): 243 s on 16 vCPUs (AMD EPYC).", "r²SCAN+rVV10 relaxation of a slab in our DFT code, 7 runs (32 to 86 atoms): 32 to 225 s each on 16 vCPUs (AMD EPYC, Intel Xeon).", "r²SCAN+rVV10 single point of a slab in our DFT code, 3 runs (86 atoms): 177 to 710 s each on 60 vCPUs (AMD EPYC, Intel Xeon).", "r²SCAN+rVV10 single point of a slab in our DFT code, 4 runs (32 to 54 atoms): 101 to 272 s each on 16 vCPUs (Intel Xeon)."]}